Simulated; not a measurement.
{"formula": "AuZn2Ga8", "space_group": "C2/m", "property": "relaxed structure and formation energy", "method": {"name": "r²SCAN", "program": "dft", "known_error": "On alloys and other crystals with few anions or none in our tests, it missed measured formation enthalpies by 0.05 eV per atom and volumes by 1.5% on average. Its competing phases and elements may have used any of our builds. Put on one zero, their energies agreed within 0.13 meV per atom in nine of ten, but about one magnetic run in fifty ended in another state."}, "notes": ["A learned potential took the relaxation's first steps, and DFT finished it. No distortion of lower symmetry was looked for, except any that an order of spins or orbitals brings, so the crystal may be unstable against one.", "The values with spin–orbit coupling rest on a further run, with no atom moved. All the others leave it out.", "The hull is built from a list of measured and predicted phases of these elements, in the same method. Most of those were relaxed by a learned potential and then loosely by DFT, which in a few left the potential's cell as it was.", "In our tests the cohesive energies of 22 transition metals missed by 0.4 eV per atom on average, and a compound carries its elements' errors in proportion.", "The states at the Fermi level are averaged over about 0.1 eV.", "A label such as Ga1 counts that element's sites, in the structure's order.", "The formation energy is relative to fcc Au, hcp Zn and α-Ga.", "Our list of phases has no other structure of this formula, so none was compared."], "structure": {"cell": {"a": 10.662, "b": 8.256, "c": 4.741, "beta": 101.98}, "sites": [["Au", "2a", 0, 0, 0], ["Zn", "4i", 0.1274, 0, 0.5651], ["Ga", "4i", 0.2512, 0, 0.151], ["Ga", "4i", 0.373, 0, 0.7183], ["Ga", "8j", 0.0648, 0.2872, 0.778]], "relaxed_in": "r²SCAN", "before_relaxation": {"source": "a calculated one from the Alexandria database", "space_group": "C2/m", "cell": {"a": 10.79, "b": 8.266, "c": 4.936, "beta": 102.68}, "sites": [["Au", "2a", 0, 0, 0], ["Zn", "4i", 0.1279, 0, 0.5521], ["Ga", "4i", 0.2514, 0, 0.1323], ["Ga", "4i", 0.3741, 0, 0.701], ["Ga", "8j", 0.0638, 0.2859, 0.7779]]}}, "values": {"formation_energy_eV_per_atom": 0.041, "energy_above_hull_meV_per_atom": 105, "cohesive_energy_eV_per_atom": 2.6, "band_gap_eV": 0.0, "states_at_fermi_level_per_eV_per_atom": 0.28, "unenhanced_sommerfeld_coefficient_mJ_per_K2_per_mol_of_atoms": 0.65, "density_g_per_cm3": 7.2, "volume_Å3_per_atom": 18.56, "magnetic_order": "none", "formation_energy_with_spin_orbit_eV_per_atom": 0.036, "band_gap_with_spin_orbit_eV": 0.0, "states_at_fermi_level_with_spin_orbit_per_eV_per_atom": 0.28, "dimensions_of_bonding": 3, "is_polar": false, "nearest_neighbours_Å": {"Zn–Ga": 2.57, "Ga–Ga": 2.6, "Au–Ga": 2.63}, "neighbours": {"Au": "6 Ga (2 at 2.63 and 4 at 2.74 Å) and 4 Zn (2 at 2.69 and 2 at 2.74 Å)", "Zn": "5 Ga at 2.57 to 2.82 Å, 1 Zn at 2.66 Å and 2 Au at 2.69 and 2.74 Å", "Ga1": "2 Zn at 2.58 and 2.82 Å, 4 Ga (2 at 2.60, 1 at 2.65 and 1 at 2.73 Å) and 1 Au at 2.63 Å", "Ga2": "1 Zn at 2.57 Å and 8 Ga at 2.65 to 3.12 Å", "Ga3": "6 Ga at 2.60 to 3.12 Å, 1 Zn at 2.71 Å and 1 Au at 2.74 Å"}, "lowest_mixture_of_other_formulas": [{"formula": "Ga", "share_of_atoms": 0.667}, {"formula": "AuZn3", "space_group": "Pm-3n", "share_of_atoms": 0.242, "formation_energy_eV_per_atom": -0.18, "structure_is_from": "the Materials Project"}, {"formula": "AuGa2", "space_group": "Fm-3m", "share_of_atoms": 0.091, "formation_energy_eV_per_atom": -0.225, "structure_is_from": "the Materials Project"}], "energy_above_that_mixture_meV_per_atom": 105}, "notes_on_the_results": {"notes": ["No moments survive from a start with parallel spins."]}, "run_times": {"relaxation_and_ground_state": ["The learned potential PET-MAD, first guess at the structure, which DFT may not use (11 atoms): 22 s on 4 vCPUs (Intel Xeon).", "r²SCAN single point, 2 runs (11 atoms): 18 s (180 k-points, light settings) and 37 s (54 k-points, spin-polarised) on 4 vCPUs (Intel Xeon).", "r²SCAN single point, 2 runs (11 atoms): 8 s (180 k-points, spin-polarised, light settings) and 17 s (432 k-points) on 16 vCPUs.", "r²SCAN relaxation, 2 runs (11 atoms): 12 s (216 k-points, 7 steps) and 37 s (432 k-points, 8 steps) on 16 vCPUs.", "r²SCAN single point with band energies (11 atoms, 252 k-points, bands at 326 k-points): 14 s on 16 vCPUs (AMD EPYC).", "r²SCAN single point with density of states (11 atoms, 90 k-points, 720-point k-mesh for the density of states): 9 s on 16 vCPUs (AMD EPYC).", "r²SCAN+SOC single point with density of states (11 atoms, 90 k-points, 720-point k-mesh for the density of states): 56 s on 16 vCPUs (Intel Xeon).", "Together these used 46 vCPU-minutes."]}}